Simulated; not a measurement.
{"formula": "La2Pd8B", "space_group": "Amm2", "property": "orbital make-up of the electronic states", "method": {"name": "r²SCAN, with Löwdin's projections of the states", "program": "our DFT code", "known_error": "In our tests on 61 crystals, our DFT code and VASP agreed within 0.05 eV on a centre and 1 point on a share nine times in ten, but another choice of orbitals often changes a share by 10 to 60% of itself, and typically moves a centre by 0.1 eV, or by 0.3 for an early metal's d and 0.7 for a metal's p."}, "notes": ["Our DFT code projects the states on free atoms' orbitals, made orthogonal by Löwdin's method, and our own script averages over energy, so counts and shares are approximate.", "A shell's centre is the mean energy of the middle 80% of its filled states, over all its element's atoms, and its marks are the means around their 10% and 90% points. Its count includes its share of the bonds, so a formally empty shell has one too.", "Energies are from the Fermi level, and states are counted down to −12 eV, or −17 for La 5d and B 2p. A shell may have gaps between its marks, so its centre is a mean and needn't be a level. Weight in a distant band can pull a mark far out, and the centre too.", "Densities of states are of both spins, and are converged to about 5%, except beside narrow peaks and in dips. Those at the Fermi level are averaged over about 0.1 eV, so beside a steep edge they take in its tail.", "The rest of the states lies in shells that aren't named, such as most elements' outer s, or in no orbital, as between the atoms. Most metals' empty p shells aren't projected on, so their neighbours' counts and shares take in part of that weight.", "The d shell of La is wide enough to take in part of the neighbours' states, so its weight in the filled states and at the Fermi level can be too high.", "The f shell of La is empty in the free atom, so its count is mixed in from other states, and its weight in the filled states and at the Fermi level depends much on the projection."], "values": {"filled_shells": {"La 5d": {"electrons_per_atom": 1.9, "centre_eV": -2.88, "lower_mark_eV": -4.8, "upper_mark_eV": -0.7}, "La 4f": {"electrons_per_atom": 0.2, "centre_eV": -2.3, "lower_mark_eV": -4.2, "upper_mark_eV": -0.6}, "Pd 4d": {"electrons_per_atom": 9.3, "centre_eV": -2.92, "lower_mark_eV": -4.6, "upper_mark_eV": -1.2}, "B 2p": {"electrons_per_atom": 2.3, "centre_eV": -3.82, "lower_mark_eV": -5.5, "upper_mark_eV": -0.7}}, "states_at_the_fermi_level_per_eV_per_atom": 0.37, "mean_states_per_eV_per_atom_in_ranges_from_the_fermi_level": {"−1.5 to 0 eV": 0.83, "−0.3 to 0 eV": 0.5, "0 to 0.3 eV": 0.32, "0 to 1.5 eV": 0.38}, "shares_at_the_fermi_level_percent": {"Pd 4d": 55, "La 5d": 12, "B 2p": 9, "La 4f": 2, "the rest": 22}, "states_at_the_fermi_level_per_eV_per_atom_of_its_element": {"La 5d": 0.25, "La 4f": 0.035, "Pd 4d": 0.28, "B 2p": 0.36}}, "structure": {"cell": {"a": 4.349, "b": 16.891, "c": 5.316}, "sites": [["La", "4d", 0, 0.1223, 0], ["Pd", "2a", 0, 0, 0.4682], ["Pd", "2b", 0.5, 0, 0.883], ["Pd", "4d", 0, 0.197, 0.5001], ["Pd", "4e", 0.5, 0.1024, 0.4815], ["Pd", "4e", 0.5, 0.2467, 0.2371], ["B", "2b", 0.5, 0, 0.2779]], "relaxed_in": "r²SCAN", "starting_structure": "a calculated one, made by putting other elements into a structure from the Materials Project or the Crystallography Open Database and relaxing it with the learned potential PET-OMat"}, "ground_state": {"method": "r²SCAN", "program": "our DFT code", "energy_above_hull_meV_per_atom": 22, "magnetic_order": "none"}, "notes_on_the_results": {"notes": ["Within 1.5 eV of the Fermi level the density of states, per eV and atom and averaged over about 0.1 eV, is highest (1.57) at the lower end of that range. Within 1.5 eV of the Fermi level it is lowest (0.26) at +0.55 eV."]}, "run_times": {"this_property": ["Our DFT code, r²SCAN single point with density of states (11 atoms, 392 k-points, 2,535-point k-mesh for the density of states): 87 s on 16 vCPUs (AMD EPYC)."]}}